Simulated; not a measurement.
{"formula": "MgCO3", "space_group": "R-3c", "property": "point defect", "of": {"defect": "F on O's site"}, "method": {"name": "HSE06 supercell at one k-point, with the atoms held where r²SCAN left them after a search in PBEsol, and corrected for its size", "program": "VASP 6.6.1, with our DFT code for the band gap and the permittivities, and pydefect 0.10.1 for the correction", "known_error": "Twenty donors' levels were 0.13 eV from measured ones on average, but the eight deeper than 0.1 eV were 0.3 off and the worst 1.2."}, "notes": ["Charges from +1 to −1 were calculated, in a supercell of 110 atoms whose images lie 10.3 Å apart. There, at one mean-value k-point, away from Γ, VASP relaxed ten defect structures with PBEsol, and then, with r²SCAN, the best at each charge that the defect held. A relaxation stops, often at its first step in the second functional, once it is predicted to gain under 4 meV more in the first or 8 meV in the second, and that gain is counted. One that runs out of steps may have up to 50 meV left. The size correction (after Kumagai and Oba) uses a static permittivity of 5.5 to 7.1 by axis.", "Only the nearest neighbours are listed, so longer bonds may be left out.", "The remaining notes are on the crystal's structure and ground state.", "The gap in r²SCAN is typically 20 to 30% too narrow, by our tests."], "caution": "Some of these results are doubtful; see the notes after them.", "values": {"host_band_gap_eV": 7.16, "stable_charges": [1, 0, -1], "transition_levels": [{"charges": "+1/0", "above_valence_band_eV": 4.22, "below_conduction_band_eV": 2.94}, {"charges": "0/-1", "above_valence_band_eV": 5.17, "below_conduction_band_eV": 1.99}]}, "structure": {"cell": {"a": 4.636, "c": 14.949}, "sites": [["Mg", "6b", 0, 0, 0], ["C", "6a", 0, 0, 0.25], ["O", "18e", 0.277, 0, 0.25]], "relaxed_in": "r²SCAN", "starting_structure": "a measured one from the Crystallography Open Database"}, "ground_state": {"method": "r²SCAN", "program": "our DFT code", "energy_above_hull_meV_per_atom": 0, "magnetic_order": "none"}, "notes_on_the_results": {"notes": ["VASP then ran HSE06 on three of the defect's structures and on the perfect cell, with the atoms held. Those are the states that were stable in r²SCAN or might become so, and the hybrid hasn't tested any other charge. The valence-band top is the perfect cell's highest level, moved by r²SCAN's step from its k-point to the true top, and the gap of 7.2 eV is HSE06's by our DFT code.", "As the Fermi level rises through the gap, the defect's charge goes from +1 to 0, then −1. (+1/0) lies 4.22 eV above the valence-band top and 2.94 eV below the conduction-band bottom. (0/−1) lies 5.17 eV above the valence-band top and 1.99 eV below the conduction-band bottom.", "Counting from the valence-band top, the study from r²SCAN's energies, in the same gap, has (+1/0) at 4.00 eV; (0/−1) at 5.17 eV.", "At a charge of +1, it has 1 C at 1.45 Å and 1 Mg at 2.26 Å, where O had 1 C at 1.28 Å and 1 Mg at 2.10 Å. At a charge of 0, with one unpaired electron and 59% of the atoms' spin on one C, it has 2 Mg at 1.95 Å and 1 C at 2.05 Å, where O had 1 C at 1.28 Å and 2 Mg at 2.10 Å, and lies 0.4 Å off the site. At a charge of −1, it has 2 Mg at 1.87 to 1.92 Å and 1 C at 2.22 Å, where O had 1 C at 1.28 Å and 1 Mg at 2.10 Å, and lies 0.6 Å off the site.", "HSE06 often makes so wide a gap too narrow, by a few tenths of an eV or, in the widest, by over 2 eV, so levels may lie further from one edge or both than is given, and one just inside the true gap may be missed.", "The remaining notes are on the crystal's structure and ground state.", "Learned potentials relaxed some other structures of this formula and put them higher, and DFT didn't calculate them, so one may still be lower."]}, "run_times": {"this_property": ["Our DFT code, r²SCAN single point (10 atoms, 100 k-points): 6 s on 4 vCPUs (AMD EPYC).", "Our DFT code, HSE06 single point with band energies (10 atoms, 4×4×4 k-mesh, bands at 4 k-points): 15 s on 16 vCPUs (AMD EPYC).", "Our DFT code, r²SCAN single point with band energies (10 atoms, 200 k-points, bands at 4 k-points): 4 s on 4 vCPUs (AMD EPYC).", "Our DFT code, r²SCAN DFPT Γ-point phonons, permittivity and Born charges with their ground state (10 atoms, 100 k-points, further k-points of its own for the field's response): 9 s on 16 vCPUs (AMD EPYC).", "pydefect, finite-size charge corrections, 11 runs: 3 s each on 4 vCPUs (AMD EPYC), summing to 33 s.", "Its runs, timed or not, include those on the perfect crystal, and the semilocal search for the defect's structures."]}}